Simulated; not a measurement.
{"formula": "Ti2Pt2SnSi", "space_group": "Pm", "property": "relaxed structure and formation energy", "method": {"name": "r²SCAN", "program": "dft", "known_error": "On alloys and other crystals with few anions or none in our tests, it missed measured formation enthalpies by 0.05 eV per atom and volumes by 1.5% on average. Its competing phases and elements may have used any of our builds. Put on one zero, their energies agreed within 0.13 meV per atom in nine of ten, but about one magnetic run in fifty ended in another state."}, "notes": ["A learned potential took the relaxation's first steps, and DFT finished it. No distortion of lower symmetry was looked for, except any that an order of spins or orbitals brings, so the crystal may be unstable against one.", "The values with spin–orbit coupling rest on a further run, with no atom moved. All the others leave it out.", "The hull is built from a list of measured and predicted phases of these elements, in the same method. Most of those were relaxed by a learned potential and then loosely by DFT, which in a few left the potential's cell as it was.", "In our tests the cohesive energies of 22 transition metals missed by 0.4 eV per atom on average, and a compound carries its elements' errors in proportion.", "A label such as Ti1 counts that element's sites, in the structure's order.", "Our list of phases has no other structure of this formula, so none was compared.", "In an intermetallic compound, boride, carbide or silicide of a transition metal, the gap in r²SCAN can be too wide as well as too narrow.", "With spin–orbit coupling a gap in r²SCAN is usually too narrow, so it needn't be nearer the real one than the gap without."], "caution": "Some of these results are doubtful; see the notes after them.", "structure": {"cell": {"a": 10.441, "b": 4.257, "c": 10.469, "beta": 109.44}, "sites": [["Ti", "1a", 0, 0, 0], ["Ti", "1a", 0.2426, 0, 0.7536], ["Ti", "1a", 0.4903, 0, 0.4848], ["Ti", "1a", 0.751, 0, 0.2467], ["Ti", "1b", 0.1201, 0.5, 0.3632], ["Ti", "1b", 0.3687, 0.5, 0.1199], ["Ti", "1b", 0.627, 0.5, 0.8765], ["Ti", "1b", 0.8658, 0.5, 0.6202], ["Pt", "1a", 0.239, 0, 0.9987], ["Pt", "1a", 0.4962, 0, 0.7466], ["Pt", "1a", 0.7326, 0, 0.4838], ["Pt", "1a", 0.9999, 0, 0.2391], ["Pt", "1b", 0.1178, 0.5, 0.6361], ["Pt", "1b", 0.3673, 0.5, 0.357], ["Pt", "1b", 0.635, 0.5, 0.1321], ["Pt", "1b", 0.882, 0.5, 0.8826], ["Sn", "1a", 0.4977, 0, -0.0001], ["Sn", "1a", 0.7478, 0, 0.7452], ["Sn", "1a", 0.9951, 0, 0.4955], ["Sn", "1b", 0.3669, 0.5, 0.6165], ["Si", "1a", 0.2455, 0, 0.243], ["Si", "1b", 0.1203, 0.5, 0.8757], ["Si", "1b", 0.619, 0.5, 0.3671], ["Si", "1b", 0.875, 0.5, 0.1223]], "relaxed_in": "r²SCAN", "before_relaxation": {"source": "a calculated one from the Open Quantum Materials Database", "space_group": "Pm", "cell": {"a": 10.484, "b": 4.274, "c": 10.516, "beta": 109.45}, "sites": [["Ti", "1a", 0, 0, 0], ["Ti", "1a", 0.2429, 0, 0.7539], ["Ti", "1a", 0.4899, 0, 0.4843], ["Ti", "1a", 0.7515, 0, 0.2469], ["Ti", "1b", 0.12, 0.5, 0.3629], ["Ti", "1b", 0.3687, 0.5, 0.1196], ["Ti", "1b", 0.6274, 0.5, 0.8769], ["Ti", "1b", 0.8656, 0.5, 0.62], ["Pt", "1a", 0.2387, 0, 0.9986], ["Pt", "1a", 0.4964, 0, 0.7468], ["Pt", "1a", 0.7322, 0, 0.4833], ["Pt", "1a", 0.9999, 0, 0.2387], ["Pt", "1b", 0.118, 0.5, 0.6369], ["Pt", "1b", 0.3672, 0.5, 0.3563], ["Pt", "1b", 0.6356, 0.5, 0.1327], ["Pt", "1b", 0.8823, 0.5, 0.883], ["Sn", "1a", 0.4979, 0, 0.0003], ["Sn", "1a", 0.748, 0, 0.745], ["Sn", "1a", 0.9954, 0, 0.4955], ["Sn", "1b", 0.3669, 0.5, 0.6161], ["Si", "1a", 0.2454, 0, 0.2428], ["Si", "1b", 0.1205, 0.5, 0.876], ["Si", "1b", 0.6186, 0.5, 0.3671], ["Si", "1b", 0.8752, 0.5, 0.1226]]}}, "values": {"formation_energy_eV_per_atom": -0.975, "energy_above_hull_meV_per_atom": 27, "cohesive_energy_eV_per_atom": 5.75, "band_gap_eV": 1.0, "gap_is_direct": true, "least_direct_gap_eV": 1.0, "density_g_per_cm3": 9.58, "volume_Å3_per_atom": 18.28, "magnetic_order": "none", "formation_energy_with_spin_orbit_eV_per_atom": -0.974, "band_gap_with_spin_orbit_eV": 0.88, "least_direct_gap_with_spin_orbit_eV": 0.88, "dimensions_of_bonding": 3, "is_polar": true, "nearest_neighbours_Å": {"Ti–Pt": 2.49, "Pt–Si": 2.5, "Pt–Sn": 2.63}, "neighbours": {"Ti1": "4 Pt (2 at 2.50 and 2 at 2.56 Å), 5 Si (1 at 2.95, 2 at 2.98 and 2 at 3.00 Å) and 1 Sn at 3.06 Å", "Ti2": "4 Pt (3 at 2.58 and 1 at 2.67 Å), 2 Si at 2.98 Å and 4 Sn (1 at 3.03, 1 at 3.05 and 2 at 3.08 Å)", "Ti3": "4 Pt (1 at 2.53, 2 at 2.61 and 1 at 2.72 Å), 3 Si (1 at 2.94 and 2 at 2.99 Å) and 3 Sn (2 at 3.05 and 1 at 3.13 Å)", "Ti4": "4 Pt (2 at 2.54, 1 at 2.55 and 1 at 2.63 Å), 2 Sn at 2.98 and 3.02 Å and 4 Si (2 at 3.00 and 2 at 3.03 Å)", "Ti5": "4 Pt (2 at 2.59, 1 at 2.60 and 1 at 2.87 Å), 3 Si (1 at 2.93 and 2 at 2.99 Å) and 3 Sn (1 at 3.02 and 2 at 3.06 Å)", "Ti6": "4 Pt (1 at 2.49, 2 at 2.61 and 1 at 2.74 Å), 4 Si (1 at 2.97, 2 at 2.99 and 1 at 3.00 Å) and 2 Sn at 3.01 Å", "Ti7": "4 Pt (1 at 2.64 and 3 at 2.65 Å), 1 Si at 2.98 Å and 5 Sn (4 at 3.03 and 1 at 3.14 Å)", "Ti8": "4 Pt (1 at 2.58, 2 at 2.68 and 1 at 2.70 Å), 4 Sn (2 at 2.97 and 2 at 3.04 Å) and 2 Si at 3.02 and 3.08 Å", "Pt1, Pt4 and Pt6": "4 Ti at 2.49 to 2.63 Å, 3 Si at 2.54 to 2.59 Å and 1 Sn at 2.70 to 2.72 Å", "Pt2": "4 Sn (1 at 2.63, 2 at 2.64 and 1 at 2.65 Å) and 4 Ti (2 at 2.65, 1 at 2.67 and 1 at 2.72 Å)", "Pt3, Pt7 and Pt8": "4 Ti at 2.53 to 2.74 Å, 2 Si at 2.51 to 2.54 Å and 2 Sn at 2.68 to 2.70 Å", "Pt5": "1 Si at 2.50 Å, 4 Ti (3 at 2.58 and 1 at 2.87 Å) and 3 Sn (2 at 2.66 and 1 at 2.68 Å)", "Sn1, Sn2, Sn3 and Sn4": "4 Pt at 2.63 to 2.72 Å and 6 Ti at 2.97 to 3.14 Å", "Si1, Si2, Si3 and Si4": "4 Pt at 2.50 to 2.59 Å and 6 Ti at 2.93 to 3.08 Å"}, "lowest_mixture_of_other_formulas": [{"formula": "TiPtSi", "space_group": "Pnma", "share_of_atoms": 0.5, "formation_energy_eV_per_atom": -1.069, "structure_is_from": "the Materials Project"}, {"formula": "TiPtSn", "space_group": "F-43m", "share_of_atoms": 0.5, "formation_energy_eV_per_atom": -0.935, "structure_is_from": "the Materials Project"}], "energy_above_that_mixture_meV_per_atom": 27}, "notes_on_the_results": {"notes": ["The formation energy is relative to ω-Ti (lower in r²SCAN than its usual form), fcc Pt, grey Sn and diamond Si.", "No moments survive from a start with parallel spins.", "The band gap is direct, at Γ. The conduction bands are as low at the zone-boundary point k = (0, 0.5, 0), to within 0.01 eV. Here k is in the reciprocal axes of the conventional cell.", "Its band edges weren't searched for again with spin–orbit coupling, so its gap with that may be too wide."]}, "run_times": {"relaxation_and_ground_state": ["The learned potential PET-MAD, first guess at the structure, which DFT may not use (24 atoms): 15 s on 4 vCPUs (AMD EPYC).", "r²SCAN single point, 3 runs (24 atoms): from 17 s (84 k-points) to 35 s (128 k-points) on 16 vCPUs (AMD EPYC), summing to 74 s.", "r²SCAN single point (24 atoms, 16 k-points): 20 s on 4 vCPUs (AMD EPYC).", "r²SCAN relaxation (24 atoms, 48 k-points, 4 steps): 16 s on 16 vCPUs (AMD EPYC).", "r²SCAN single point with band energies (24 atoms, 24 k-points, bands at 72 k-points): 34 s on 16 vCPUs (AMD EPYC).", "r²SCAN single point with band energies (24 atoms, 24 k-points, bands at 10 k-points): 35 s on 4 vCPUs (AMD EPYC).", "r²SCAN+SOC single point with band energies (24 atoms, 16 k-points, bands at 12 k-points): 39 s on 16 vCPUs (AMD EPYC).", "Together these used 48 vCPU-minutes."]}}